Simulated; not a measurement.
{"formula": "Ag2CdSnSeS3", "space_group": "Cm", "property": "Bader charges", "method": {"name": "r²SCAN+rVV10, with Bader's analysis of the density", "program": "our DFT code", "known_error": "In our tests on over 100 crystals, our DFT code's and VASP's mean charges of an element differed by 0.01 e in the median, and by about 0.3 e at most, in perchlorates, where our DFT code's match a calculation with all the electrons."}, "notes": ["A Bader charge is not an oxidation state: in a salt it's usually smaller, and in an alloy it also counts how the atoms share the space.", "Our own script averages the atoms' charges, and gives any maximum of the density on a bond between two like atoms of a non-metal or metalloid to those atoms.", "The values leave out spin–orbit coupling.", "The remaining notes are on the crystal's structure and ground state.", "r²SCAN+rVV10 puts Cu's and Ag's filled d levels too high, so such a compound's gap is typically 0.6 to 1.1 eV too narrow, and can close."], "structure": {"cell": {"a": 8.213, "b": 8.09, "c": 7.253, "beta": 124.15}, "sites": [["Ag", "4b", 0, 0.2294, 0], ["Cd", "2a", 0.4847, 0, 0.4809], ["Sn", "2a", 0.9853, 0, 0.4857], ["Se", "2a", 0.3577, 0, 0.7452], ["S", "2a", 0.8602, 0, 0.718], ["S", "4b", 0.3681, 0.2611, 0.2418]], "relaxed_in": "r²SCAN+rVV10", "starting_structure": "a calculated one from the Open Quantum Materials Database"}, "values": {"mean_charges_e": {"Ag": 0.4, "Cd": 0.91, "Sn": 1.51, "Se": -0.7, "S": -0.84}, "mean_basin_volumes_Å3": {"Ag": 22.5, "Cd": 20.9, "Sn": 19.4, "Se": 31.9, "S": 27.4}}, "ground_state": {"method": "r²SCAN+rVV10", "program": "our DFT code", "energy_above_hull_meV_per_atom": 23, "magnetic_order": "none"}, "run_times": {"this_property": ["Our DFT code, r²SCAN+rVV10 single point with Bader charges (8 atoms, 180 k-points): 45 s on 4 vCPUs (Intel Xeon)."]}}